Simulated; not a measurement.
{"formula": "FeO", "space_group": "P2_1/m", "property": "the elastic constants, and the bulk, shear and Young's moduli", "method": {"name": "small strains, starting from the crystal as relaxed in vdW-DF-cx", "program": "VASP 6.6.1", "run_in": "vdW-DF-cx", "as_run": ["VASP strained the relaxed crystal, in vdW-DF-cx."], "in_general": "The cell is strained slightly along each independent direction, its atoms are relaxed, and the elastic constants are read from the stresses, in the ground state's own method and magnetic order. The moduli are Hill's means for a dense polycrystal at 0 K. They say how a perfect crystal gives at first, and nothing of when it yields or breaks. Our DFT code, VASP or ABINIT gives the forces and stresses, and our own scripts fit the constants to them. Outside our DFT code they also relax the atoms, and they correct VASP's stress for its cutoff.", "caveats": ["The ground state's runs didn't search the filling of the open d or f shell, so a state of lower energy, perhaps with a gap, may have been missed.", "Real wüstite lacks some of its Fe. This is ideal FeO, starting from the slightly rhombohedral cell that was measured at 10 K."]}, "notes": ["VASP strained the relaxed crystal, in vdW-DF-cx."], "structure": {"cell": {"a": 3.001, "b": 2.904, "c": 4.335, "beta": 96.41}, "sites": [["Fe", "2e", 0.1995, 0.25, 0.2144], ["O", "2e", 0.285, 0.25, 0.724]], "relaxed_in": "vdW-DF-cx", "starting_structure": "a measured one from the Crystallography Open Database"}, "values": {"bulk_modulus_in_GPa": null, "shear_modulus_in_GPa": null, "Young's_modulus_in_GPa": null}, "notes_on_the_results": {"notes": ["Stiffness: no result. A strained cell's calculation didn't finish."]}, "run_times": {"this_calculation": ["The learned potential PET-OMat, finite-difference Hessian to precondition DFT's relaxation, 5 runs (8 atoms): 7 to 10 s each on 4 vCPUs (AMD EPYC), summing to 44 s.", "VASP, vdW-DF-cx relaxation in a fixed cell for the elastic constants, 4 runs (8 atoms, 4,048 k-points, spin-polarised, 3 steps): 89 min to 1.8 h each on 16 vCPUs, summing to 6.9 h.", "VASP, vdW-DF-cx relaxation in a fixed cell for the elastic constants, unfinished (8 atoms, 4,048 k-points, spin-polarised): 8.3 h on 16 vCPUs (AMD EPYC).", "Together these used 243 vCPU-hours."]}}